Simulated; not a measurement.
{"material": "amorphous Zr₅₇Si₄₃ oxide", "family": "amorphous high-κ oxides", "design": {"base": "Zr", "second": "Si", "second_percent": 43, "third": null, "third_percent": 0, "fourth": null, "fourth_percent": 0, "nitrogen": 0}, "nominal_atomic_percent": {"O": 66.67, "Si": 14.33, "Zr": 19.0}, "method": "One cell of this glass, which learned potentials quenched from the melt and DFT then relaxed. One cell's values scatter about the glass's. Springs kept the hot anions from pairing. So fast a quench leaves more disorder than a real glass has, and the composition may really crystallise or unmix. VASP then calculated the cells in r²SCAN+rVV10 at one k-point, without spin. A cell counts as relaxed if no force is over 0.15 eV/Å. A learned potential proposes how the ions follow a strain or a field, and directions in which it slides are pinned. That can leave one cell's modulus a fifth too high. The moduli are Voigt's averages, an upper bound. Neighbours are counted within 1.32 times the cation's usual distance to its three nearest anions, and their means are over the cations. The mean bond length averages each kind of bond's median. The formation energy is from the elements' crystals and molecules, whose runs had their own cutoff and k-meshes, with no correction. The electrons' responses are plain r²SCAN's. The spectrum is of independent electrons on a finer mesh, with the empty bands raised by HSE06's shift. Tauc's line is fitted where α is 30,000 to 200,000 per cm, and no gap is given where it ends well below the cells' lowest transitions. The index is at 633 nm, from ε∞ in a finite field, with that spectrum's dispersion.", "check_against_measurements": {"summary": "Against measurements on dense films and bulk glasses of oxides and oxynitrides, this method's mean error, and its root-mean-square error in a change, were: density 1% low and 5% (45 cases); Young's modulus 18% low and 21% (29 cases); index 1% high and 3% (34 cases); dielectric constant κ 3% low and 37% (76 cases); Tauc gap 13% low and 23% (31 cases, and 1 with no value). Over amorphous materials of all sorts, they were 1% high and 2% for 50 bond lengths, and 1% high and 13% for 53 coordination numbers. No formation energy or thermal conductivity was compared.", "properties": {"density": {"bar": "met", "least_change_taken_as_resolved": "12%"}, "Young's modulus": {"bar": "missed, with an error in a change of 21% (23% among films), against a bar of 11% and 64% for predicting no change", "least_change_taken_as_resolved": "26%"}, "refractive index": {"bar": "missed, with an error in a change of 4.1% among films, against a bar of 3.5% and 19% for predicting no change", "least_change_taken_as_resolved": "7%"}, "dielectric constant κ": {"bar": "missed, with an error in a change of 37% (45% among films), against a bar of 15% and 90% for predicting no change", "least_change_taken_as_resolved": "57%"}, "Tauc gap": {"bar": "missed, with an error in a change of 23%, against a bar of 9% and 39% for predicting no change", "least_change_taken_as_resolved": "26%"}, "mean bond length": {"bar": "missed, with an error in a change of 2.7% among films, against a bar of 2% and 22% for predicting no change", "least_change_taken_as_resolved": "4%"}, "mean coordination number": {"bar": "missed, with an error in a change of 13% (15% among films), against a bar of 10% and 69% for predicting no change", "least_change_taken_as_resolved": "17%"}}}, "known_limit": "In the comparison with measurements, five of nine films with much La or Zr had a calculated κ of 1.6 to 1.8 times the measured one, though two of LaLuO₃ had a third too little. So a rise in κ that comes from adding either may not be real.", "atoms_in_the_cell": {"O": 66, "Si": 14, "Zr": 19}, "density_g_per_cm3": 4.213, "youngs_modulus_gpa": 112.513, "mean_coordination": 5.455, "mean_bond_length_angstrom": 1.98, "formation_energy_ev_per_atom": -3.332, "static_dielectric_constant": 13.911, "refractive_index": 1.916, "tauc_gap_ev": 5.293, "bulk_modulus_gpa": 92.373, "shear_modulus_gpa": 43.375, "electronic_dielectric_constant": 3.573, "hse06_gap_between_levels_at_gamma_ev": 4.843, "failures": [], "structure_from_the_learned_potential": {"cubic_cell_side_angstrom": 10.801, "positions_angstrom": {"O": [[2.69, 8.73, 2.237], [3.267, 4.939, 2.644], [0.625, 5.348, 2.328], [8.366, 2.94, 5.316], [3.204, 8.095, 9.274], [8.551, 8.428, 3.631], [9.208, 2.969, 9.58], [5.68, 9.835, 5.17], [8.028, 8.544, 1.006], [6.214, 7.83, 9.486], [4.522, 8.405, 0.805], [7.44, 5.29, 6.019], [7.241, 10.634, 2.54], [6.078, 8.312, 2.698], [9.918, 6.656, 0.117], [2.145, 3.009, 7.367], [0.836, 8.78, 10.35], [8.572, 8.459, 9.365], [2.358, 6.835, 0.554], [3.791, 10.556, 9.683], [6.032, 1.787, 3.503], [3.748, 4.781, 10.63], [0.111, 10.1, 7.57], [0.673, 4.639, 10.354], [8.322, 5.746, 2.195], [6.381, 4.705, 3.593], [4.252, 5.256, 5.585], [4.085, 7.901, 3.952], [9.746, 5.918, 4.824], [1.862, 0.37, 0.84], [2.562, 0.339, 7.059], [1.495, 10.653, 4.174], [9.443, 0.416, 4.193], [2.556, 2.907, 0.719], [3.269, 2.072, 4.738], [0.55, 7.649, 3.495], [9.675, 0.426, 10.199], [2.026, 8.377, 7.002], [10.776, 7.372, 8.165], [1.612, 6.206, 5.337], [4.416, 8.115, 6.565], [6.797, 10.524, 9.579], [2.086, 5.553, 8.411], [4.938, 3.422, 1.888], [4.53, 10.343, 2.817], [7.339, 0.858, 6.123], [6.603, 2.933, 10.39], [6.469, 7.335, 5.129], [10.316, 9.827, 1.883], [5.342, 3.062, 6.038], [9.504, 1.688, 7.371], [10.791, 2.373, 0.834], [8.26, 4.671, 0.055], [0.722, 1.968, 5.42], [0.838, 2.009, 9.256], [8.529, 3.079, 2.235], [5.376, 0.993, 0.973], [6.061, 5.971, 0.603], [1.469, 2.152, 2.9], [7.042, 9.267, 7.34], [5.128, 0.28, 7.411], [4.152, 2.53, 8.86], [7.302, 5.198, 8.846], [4.661, 5.906, 8.211], [10.584, 8.276, 5.709], [7.273, 2.957, 7.885]], "Si": [[0.409, 8.58, 7.207], [1.476, 1.811, 1.347], [3.602, 4.065, 1.281], [8.153, 2.172, 6.716], [7.531, 8.97, 2.505], [7.74, 3.71, 9.474], [10.25, 1.903, 10.12], [7.136, 9.081, 8.949], [4.434, 8.733, 2.477], [1.769, 1.441, 4.329], [6.358, 10.458, 6.497], [5.207, 8.249, 5.119], [5.723, 0.554, 2.472], [0.202, 6.861, 4.9]], "Zr": [[10.053, 4.658, 1.21], [4.503, 6.736, 10.183], [2.1, 6.699, 2.565], [4.715, 3.776, 4.179], [6.876, 4.233, 1.596], [2.272, 3.689, 9.284], [3.085, 6.414, 6.803], [2.658, 9.36, 0.258], [10.563, 9.659, 3.794], [3.8, 1.991, 6.873], [9.797, 9.385, 0.065], [6.079, 4.771, 7.141], [7.815, 6.734, 10.593], [7.857, 6.227, 4.244], [5.429, 1.154, 9.858], [0.873, 6.654, 9.816], [8.161, 1.781, 3.745], [0.615, 1.258, 7.247], [3.535, 9.573, 7.859]]}}, "structure_relaxed_by_dft": {"cubic_cell_side_angstrom": 10.785, "positions_angstrom": {"O": [[2.669, 8.749, 2.223], [3.268, 4.928, 2.639], [0.66, 5.347, 2.307], [8.372, 2.932, 5.311], [3.201, 8.09, 9.245], [8.523, 8.393, 3.668], [9.175, 2.965, 9.57], [5.726, 9.772, 5.124], [8.009, 8.548, 1.036], [6.202, 7.831, 9.483], [4.522, 8.4, 0.81], [7.53, 5.255, 6.009], [7.238, 10.625, 2.591], [6.058, 8.313, 2.729], [9.909, 6.682, 0.137], [2.162, 3.043, 7.34], [0.846, 8.774, 10.311], [8.567, 8.451, 9.373], [2.377, 6.828, 0.536], [3.803, 10.547, 9.659], [6.031, 1.809, 3.516], [3.74, 4.76, 10.604], [0.074, 10.087, 7.522], [0.653, 4.632, 10.334], [8.295, 5.769, 2.154], [6.377, 4.697, 3.577], [4.252, 5.263, 5.569], [4.054, 7.869, 3.923], [9.751, 5.855, 4.737], [1.838, 0.363, 0.811], [2.539, 0.369, 7.071], [1.521, 10.625, 4.227], [9.449, 0.413, 4.226], [2.536, 2.9, 0.714], [3.279, 2.066, 4.735], [0.569, 7.634, 3.485], [9.654, 0.417, 10.196], [1.996, 8.361, 6.994], [10.723, 7.356, 8.16], [1.62, 6.181, 5.323], [4.386, 8.123, 6.537], [6.792, 10.521, 9.536], [2.086, 5.556, 8.416], [4.919, 3.388, 1.881], [4.509, 10.351, 2.84], [7.319, 0.858, 6.104], [6.579, 2.957, 10.388], [6.398, 7.224, 5.145], [10.299, 9.818, 1.914], [5.347, 3.085, 6.032], [9.469, 1.673, 7.387], [10.762, 2.37, 0.836], [8.252, 4.677, 0.049], [0.723, 1.998, 5.41], [0.822, 2.016, 9.231], [8.526, 3.095, 2.237], [5.414, 0.977, 0.984], [6.032, 5.95, 0.61], [1.469, 2.122, 2.896], [7.057, 9.236, 7.314], [5.11, 0.25, 7.349], [4.141, 2.509, 8.856], [7.289, 5.214, 8.824], [4.656, 5.909, 8.19], [10.543, 8.217, 5.692], [7.243, 2.965, 7.873]], "Si": [[0.374, 8.556, 7.192], [1.462, 1.798, 1.34], [3.591, 4.052, 1.272], [8.129, 2.169, 6.713], [7.517, 8.96, 2.538], [7.719, 3.724, 9.456], [10.219, 1.899, 10.104], [7.134, 9.064, 8.93], [4.413, 8.741, 2.473], [1.778, 1.439, 4.335], [6.359, 10.416, 6.462], [5.186, 8.207, 5.092], [5.718, 0.564, 2.499], [0.206, 6.814, 4.872]], "Zr": [[10.048, 4.649, 1.224], [4.495, 6.721, 10.16], [2.132, 6.71, 2.563], [4.703, 3.775, 4.162], [6.855, 4.219, 1.573], [2.259, 3.687, 9.271], [3.078, 6.4, 6.8], [2.663, 9.351, 0.236], [10.567, 9.638, 3.823], [3.812, 2.006, 6.867], [9.797, 9.359, 0.087], [6.102, 4.814, 7.098], [7.808, 6.736, 10.619], [7.847, 6.203, 4.225], [5.423, 1.155, 9.853], [0.867, 6.646, 9.798], [8.171, 1.779, 3.744], [0.602, 1.266, 7.229], [3.503, 9.566, 7.827]]}}, "run_times": ["melt and quench on the learned potential PET-MAD-S 1.6 (with VASP's single points, to correct its pressure), 6 runs (99 to 102 atoms): 5,813 to 8,524 s each on 4 vCPUs (AMD EPYC).", "r²SCAN+rVV10 relaxation in VASP, 6 runs (99 to 102 atoms): 285 to 832 s each on 16 vCPUs (AMD EPYC, Intel Xeon).", "r²SCAN response to a field in VASP, 4 runs (99 to 102 atoms): 1,248 to 2,572 s each on 16 vCPUs (AMD EPYC).", "r²SCAN+rVV10 force constants in VASP, 4 runs (99 to 102 atoms): 447 to 825 s each on 16 vCPUs (AMD EPYC, Intel Xeon).", "r²SCAN+rVV10 elastic constants in VASP, 6 runs (99 to 102 atoms): 599 to 2,055 s each on 16 vCPUs (AMD EPYC, Intel Xeon).", "HSE06 levels in VASP, 4 runs (99 to 102 atoms): 162 to 342 s each on 16 vCPUs (AMD EPYC, Intel Xeon).", "r²SCAN optical spectrum in VASP, 4 runs (99 to 102 atoms): 562 to 1,940 s each on 16 vCPUs (AMD EPYC)."]}